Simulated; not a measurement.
{"formula": "Sc6SiP2S3", "space_group": "C2/m", "property": "relaxed structure and formation energy", "method": {"name": "r²SCAN", "program": "dft", "known_error": "On compounds other than oxides and halides in our tests, it missed measured formation enthalpies by 0.06 eV per atom and volumes by 1.6% on average. Its competing phases and elements may have used any of our builds. Put on one zero, their energies agreed within 0.13 meV per atom in nine of ten, but about one magnetic run in fifty ended in another state."}, "notes": ["A learned potential took the relaxation's first steps, and DFT finished it. No distortion of lower symmetry was looked for, except any that an order of spins or orbitals brings, so the crystal may be unstable against one.", "The hull is built from a list of measured and predicted phases of these elements, in the same method. Most of those were relaxed by a learned potential and then loosely by DFT, which in a few left the potential's cell as it was.", "In our tests the cohesive energies of 22 transition metals missed by 0.4 eV per atom on average, and a compound carries its elements' errors in proportion.", "The states at the Fermi level are averaged over about 0.1 eV.", "A label such as Sc1 counts that element's sites, in the structure's order.", "Our list of phases has no other structure of this formula, so none was compared."], "structure": {"cell": {"a": 16.373, "b": 3.735, "c": 7.519, "beta": 103.65}, "sites": [["Sc", "4i", 0.1655, 0, 0.0882], ["Sc", "4i", 0.1696, 0, 0.5777], ["Sc", "4i", 0.4989, 0, 0.7512], ["Si", "2a", 0, 0, 0], ["P", "4i", 0.3332, 0, 0.6662], ["S", "2c", 0, 0, 0.5], ["S", "4i", 0.3325, 0, 0.1681]], "relaxed_in": "r²SCAN", "before_relaxation": {"source": "a calculated one from the Alexandria database", "space_group": "C2/m", "cell": {"a": 16.372, "b": 3.737, "c": 7.519, "beta": 103.67}, "sites": [["Sc", "4i", 0.1659, 0, 0.0878], ["Sc", "4i", 0.1696, 0, 0.5779], ["Sc", "4i", 0.4989, 0, 0.7502], ["Si", "2a", 0, 0, 0], ["P", "4i", 0.3333, 0, 0.6664], ["S", "2c", 0, 0, 0.5], ["S", "4i", 0.3326, 0, 0.1681]]}}, "values": {"formation_energy_eV_per_atom": -1.792, "energy_above_hull_meV_per_atom": 20, "cohesive_energy_eV_per_atom": 5.5, "band_gap_eV": 0.0, "states_at_fermi_level_per_eV_per_atom": 0.29, "unenhanced_sommerfeld_coefficient_mJ_per_K2_per_mol_of_atoms": 0.68, "density_g_per_cm3": 3.39, "volume_Å3_per_atom": 18.61, "magnetic_order": "none", "dimensions_of_bonding": 3, "is_polar": false, "nearest_neighbours_Å": {"Sc–P": 2.6, "Sc–Si": 2.63, "Sc–S": 2.66}, "neighbours": {"Sc1": "2 P at 2.62 Å, 1 Si at 2.63 Å, 3 S (1 at 2.66 and 2 at 2.69 Å) and 12 Sc at 3.67 to 3.85 Å", "Sc2": "3 P (1 at 2.60 and 2 at 2.61 Å), 3 S (2 at 2.68 and 1 at 2.70 Å) and 12 Sc at 3.64 to 3.85 Å [ScP₃S₃ octahedron]", "Sc3": "1 P at 2.64 Å, 2 Si at 2.64 Å and 3 S (2 at 2.66 and 1 at 2.68 Å) [ScPS₃, with angles of 89, 90 and 179°]", "Si": "6 Sc (2 at 2.63 and 4 at 2.64 Å) [octahedron]", "P": "6 Sc at 2.60 to 2.64 Å", "S1 and S2": "6 Sc at 2.66 to 2.70 Å"}, "shortest_distances_of_other_pairs_Å": {"Si–Si": 3.73}, "lowest_mixture_of_other_formulas": [{"formula": "Sc3PS2", "space_group": "Immm", "share_of_atoms": 0.5, "formation_energy_eV_per_atom": -2.025, "structure_is_from": "Alexandria"}, {"formula": "Sc2PS", "space_group": "R-3m", "share_of_atoms": 0.333, "formation_energy_eV_per_atom": -1.966, "structure_is_by_analogy": true}, {"formula": "ScSi", "space_group": "Cmcm", "share_of_atoms": 0.167, "formation_energy_eV_per_atom": -0.87, "structure_is_from": "the Materials Project"}], "energy_above_that_mixture_meV_per_atom": 20}, "notes_on_the_results": {"notes": ["Through its 2 P and 3 S, Sc1 shares edges with 8 Sc, and corners with 9 Sc (Sc–P/S–Sc 89 to 180°). Through its 3 P and 3 S, Sc2 shares edges with 12 Sc, and corners with 6 Sc (Sc–P/S–Sc 179 to 180°). Through its 1 P and 3 S, Sc3 shares edges with 5 Sc, and corners with 10 Sc (Sc–P/S–Sc 89 to 180°). That count leaves out Si.", "The formation energy is relative to hcp Sc (ferromagnetic in r²SCAN, unlike the real metal; the moments lower that metal by about 40 meV per Sc atom), diamond Si, black P (measured enthalpies usually start from red P or else from white P, which lies higher) and orthorhombic S₈.", "No lower state came from starting with parallel spins."]}, "run_times": {"relaxation_and_ground_state": ["The learned potential PET-MAD, first guess at the structure, which DFT may not use (12 atoms): 11 s on 4 vCPUs (AMD EPYC).", "r²SCAN single point, 2 runs (12 atoms): 12 s (36 k-points, spin-polarised) and 13 s (160 k-points, light settings) on 4 vCPUs (AMD EPYC).", "r²SCAN single point, 3 runs (12 atoms): from 7 s (160 k-points, spin-polarised, light settings) to 12 s (450 k-points) on 16 vCPUs (AMD EPYC), summing to 28 s.", "r²SCAN relaxation (12 atoms, 200 k-points, 5 steps): 12 s on 16 vCPUs (AMD EPYC).", "r²SCAN single point with band energies (12 atoms, 240 k-points, bands at 282 k-points): 15 s on 16 vCPUs (AMD EPYC).", "Together these used 17 vCPU-minutes."]}}